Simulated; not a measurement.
{"formula": "C14H16N4S2Si", "space_group": "P-1", "property": "electric field gradients and quadrupole couplings", "method": {"name": "r²SCAN+rVV10", "program": "dft", "known_error": "In our tests on 74 crystals, 83 quadrupole couplings of various elements lay typically 10% from the measured ones, and within 25% four times in five, though small ones can be far off."}, "notes": ["The gradients are for atoms at rest. Vzz is the tensor's principal value of largest size. A coupling is the size of eQVzz/h, for the isotope's tabulated quadrupole moment Q (Stone, IAEA, INDC(NDS)-0833, 2021). A site's number counts its element's sites in the structure's order.", "Our tests had no ²H, and no ¹⁴N in a molecule. Where water or a CH₃, NH₃ or NH₄ group turns, a measured coupling is an average, and can be far smaller.", "The remaining notes are on the crystal's structure and ground state.", "In a crystal of molecules, the gap in r²SCAN+rVV10 was typically 35 to 45% narrower than by G₀W₀ in our tests."], "caution": "Some of these results are doubtful; see the notes after them.", "values": {"sites": {"N1": {"Vzz_1e21_V_per_m2": -6.12, "asymmetry": 0.04, "Vzz_axis": "at 89° to its shortest bond (to C)", "isotope": "14N", "quadrupole_coupling_size_MHz": 3.03, "highest_NQR_line_MHz": 2.3}, "N2": {"Vzz_1e21_V_per_m2": 4.45, "asymmetry": 0.97, "Vzz_axis": "at 35° to its shortest bond (to C)", "isotope": "14N", "quadrupole_coupling_size_MHz": 2.2, "highest_NQR_line_MHz": 2.18}, "N3": {"Vzz_1e21_V_per_m2": -4.34, "asymmetry": 0.93, "Vzz_axis": "at 90° to its shortest bond (to C)", "isotope": "14N", "quadrupole_coupling_size_MHz": 2.14, "highest_NQR_line_MHz": 2.11}, "N4": {"Vzz_1e21_V_per_m2": -5.81, "asymmetry": 0.05, "Vzz_axis": "at 90° to its shortest bond (to C)", "isotope": "14N", "quadrupole_coupling_size_MHz": 2.87, "highest_NQR_line_MHz": 2.19}, "H1": {"Vzz_1e21_V_per_m2": 2.83, "asymmetry": 0.11, "isotope": "2H", "quadrupole_coupling_size_MHz": 0.196, "highest_NQR_line_MHz": 0.152}, "H2": {"Vzz_1e21_V_per_m2": 2.98, "asymmetry": 0.1, "isotope": "2H", "quadrupole_coupling_size_MHz": 0.206, "highest_NQR_line_MHz": 0.159}, "H3": {"Vzz_1e21_V_per_m2": 2.73, "asymmetry": 0.07, "isotope": "2H", "quadrupole_coupling_size_MHz": 0.189, "highest_NQR_line_MHz": 0.145}, "H4": {"Vzz_1e21_V_per_m2": 2.84, "asymmetry": 0.1, "isotope": "2H", "quadrupole_coupling_size_MHz": 0.196, "highest_NQR_line_MHz": 0.152}, "H5": {"Vzz_1e21_V_per_m2": 2.66, "asymmetry": 0.08, "isotope": "2H", "quadrupole_coupling_size_MHz": 0.184, "highest_NQR_line_MHz": 0.141}, "H6": {"Vzz_1e21_V_per_m2": 2.81, "asymmetry": 0.08, "isotope": "2H", "quadrupole_coupling_size_MHz": 0.194, "highest_NQR_line_MHz": 0.149}, "H7": {"Vzz_1e21_V_per_m2": 2.9, "asymmetry": 0.05, "isotope": "2H", "quadrupole_coupling_size_MHz": 0.2, "highest_NQR_line_MHz": 0.153}, "H8": {"Vzz_1e21_V_per_m2": 2.93, "asymmetry": 0.11, "isotope": "2H", "quadrupole_coupling_size_MHz": 0.203, "highest_NQR_line_MHz": 0.157}, "H9": {"Vzz_1e21_V_per_m2": 2.71, "asymmetry": 0.08, "isotope": "2H", "quadrupole_coupling_size_MHz": 0.188, "highest_NQR_line_MHz": 0.145}, "H10": {"Vzz_1e21_V_per_m2": 2.91, "asymmetry": 0.05, "isotope": "2H", "quadrupole_coupling_size_MHz": 0.201, "highest_NQR_line_MHz": 0.154}, "H11": {"Vzz_1e21_V_per_m2": 2.89, "asymmetry": 0.07, "isotope": "2H", "quadrupole_coupling_size_MHz": 0.2, "highest_NQR_line_MHz": 0.153}, "H12": {"Vzz_1e21_V_per_m2": 2.73, "asymmetry": 0.07, "isotope": "2H", "quadrupole_coupling_size_MHz": 0.189, "highest_NQR_line_MHz": 0.145}, "H13": {"Vzz_1e21_V_per_m2": 2.74, "asymmetry": 0.07, "isotope": "2H", "quadrupole_coupling_size_MHz": 0.19, "highest_NQR_line_MHz": 0.145}, "H14": {"Vzz_1e21_V_per_m2": 2.78, "asymmetry": 0.05, "isotope": "2H", "quadrupole_coupling_size_MHz": 0.192, "highest_NQR_line_MHz": 0.146}, "H15": {"Vzz_1e21_V_per_m2": 2.73, "asymmetry": 0.06, "isotope": "2H", "quadrupole_coupling_size_MHz": 0.189, "highest_NQR_line_MHz": 0.145}, "H16": {"Vzz_1e21_V_per_m2": 1.5, "asymmetry": 0.03, "isotope": "2H", "quadrupole_coupling_size_MHz": 0.104, "highest_NQR_line_MHz": 0.078}, "Si": {"Vzz_1e21_V_per_m2": -5.31, "asymmetry": 0.87}, "C1": {"Vzz_1e21_V_per_m2": -2.31, "asymmetry": 0.64}, "C2": {"Vzz_1e21_V_per_m2": -2.31, "asymmetry": 0.56}, "C3": {"Vzz_1e21_V_per_m2": -1.57, "asymmetry": 0.18}, "C4": {"Vzz_1e21_V_per_m2": -2.59, "asymmetry": 0.57}, "C5": {"Vzz_1e21_V_per_m2": 3.78, "asymmetry": 0.18}, "C6": {"Vzz_1e21_V_per_m2": -2.62, "asymmetry": 0.46}, "C7": {"Vzz_1e21_V_per_m2": 2.86, "asymmetry": 0.17}, "C8": {"Vzz_1e21_V_per_m2": 3.03, "asymmetry": 0.17}, "C9": {"Vzz_1e21_V_per_m2": 2.86, "asymmetry": 0.23}, "C10": {"Vzz_1e21_V_per_m2": 3.54, "asymmetry": 0.04}, "C11": {"Vzz_1e21_V_per_m2": 3.07, "asymmetry": 0.15}, "C12": {"Vzz_1e21_V_per_m2": -1.33, "asymmetry": 0.06}, "C13": {"Vzz_1e21_V_per_m2": 3.11, "asymmetry": 0.12}, "C14": {"Vzz_1e21_V_per_m2": 3.72, "asymmetry": 0.08}, "S1": {"Vzz_1e21_V_per_m2": 21.6, "asymmetry": 0.56, "isotope": "33S", "quadrupole_coupling_size_MHz": 36.2, "highest_NQR_line_MHz": 19.0}, "S2": {"Vzz_1e21_V_per_m2": 21.7, "asymmetry": 0.38, "isotope": "33S", "quadrupole_coupling_size_MHz": 36.5, "highest_NQR_line_MHz": 18.7}}}, "structure": {"cell": {"a": 7.108, "b": 8.414, "c": 13.455, "alpha": 105.52, "beta": 95.19, "gamma": 97.14}, "sites": [["N", "2i", 0.0543, 0.457, 0.2491], ["N", "2i", 0.1389, 0.3789, 0.7904], ["N", "2i", 0.3082, 0.1065, 0.6857], ["N", "2i", 0.3865, 0.8902, 0.5761], ["H", "2i", 0.0037, 0.0562, 0.6323], ["H", "2i", 0.0349, 0.3672, 0.9349], ["H", "2i", 0.1121, 0.2261, 0.2674], ["H", "2i", 0.1038, 0.7817, 0.4962], ["H", "2i", 0.1172, 0.3891, 0.3836], ["H", "2i", 0.117, 0.0573, 0.8768], ["H", "2i", 0.1512, -0.0186, 0.0423], ["H", "2i", 0.205, 0.4246, 0.1157], ["H", "2i", 0.3078, 0.3926, 0.3053], ["H", "2i", 0.3165, 0.6892, 0.8608], ["H", "2i", 0.3476, 0.6118, 0.0256], ["H", "2i", 0.3568, 0.1677, 0.4749], ["H", "2i", 0.4336, 0.7245, 0.4394], ["H", "2i", 0.4296, 0.1098, 0.1737], ["H", "2i", 0.4983, 0.6663, 0.5543], ["H", "2i", 0.5072, 0.4128, 0.7793], ["Si", "2i", 0.3531, 0.2892, 0.7912], ["C", "2i", 0.0252, 0.4187, 0.8699], ["C", "2i", 0.0932, 0.48, 0.1547], ["C", "2i", 0.0907, 0.4596, 0.7172], ["C", "2i", 0.1417, 0.0175, 0.623], ["C", "2i", 0.1541, 0.3598, 0.3045], ["C", "2i", 0.1907, 0.8831, 0.5557], ["C", "2i", 0.2399, 0.1165, 0.935], ["C", "2i", 0.2578, 0.0739, 0.028], ["C", "2i", 0.3799, 0.2324, 0.9148], ["C", "2i", 0.4162, 0.1459, 0.1021], ["C", "2i", 0.4422, 0.7412, 0.9176], ["C", "2i", 0.4592, 0.0263, 0.6564], ["C", "2i", 0.4602, 0.6983, 0.0104], ["C", "2i", 0.4973, 0.7706, 0.5204], ["S", "2i", 0.2014, 0.4609, 0.6126], ["S", "2i", 0.3135, 0.9045, 0.2864]], "relaxed_in": "r²SCAN+rVV10", "starting_structure": "a measured one from the Crystallography Open Database"}, "ground_state": {"method": "r²SCAN+rVV10", "program": "dft", "energy_above_hull_meV_per_atom": 235, "magnetic_order": "none"}, "notes_on_the_results": {"notes": ["By Löwdin's projections, N1's p orbital along the axis of Vzz holds 1.48 electrons, and the two across it 1.18 each on average; N2's p orbital along the axis of Vzz holds 1.18 electrons, and the two across it 1.44 each on average; N4's p orbital along the axis of Vzz holds 1.48 electrons, and the two across it 1.19 each on average. These counts move charge from anions to cations, so they compare only between sites with like neighbours, and to about 0.03 electron. In our tests such counts followed large changes of a gradient, but not always those of about 10%.", "Where the asymmetry is near 1, Vzz's sign and axis say little.", "The remaining notes are on the crystal's structure and ground state.", "Its volume ends 6% smaller than in the measured structure from which it began. The calculation leaves out thermal and zero-point expansion."]}, "run_times": {"this_property": ["r²SCAN+rVV10 single point with electric field gradients (74 atoms, 64 k-points): 45 s on 16 vCPUs (Intel Xeon).", "r²SCAN+rVV10 single point (74 atoms, 64 k-points): 42 s on 16 vCPUs (AMD EPYC).", "Together these used 23 vCPU-minutes."]}}